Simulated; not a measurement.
{"formula": "Li2O2", "space_group": "P6_3/mmc", "property": "barrier to an ion's migration", "of": {"ion": "Li", "charge": 1, "mechanism": "interstitial", "path": "the easiest"}, "method": {"name": "r²SCAN in a supercell, on paths from nudged elastic bands in the learned potential PET-MAD", "program": "The DFT code, with UPET 0.3.1 and ASE 3.30 for the paths", "known_error": "For insulators' own interstitials we have compared only four barriers with measurements, and plain r²SCAN was 0.2 to 0.4 eV too low for F in three fluorites, and 0.06 for Ag in AgBr."}, "notes": ["The barrier is the least energy, above the lowest form of one isolated interstitial, at which the hops that were found join into an endless path. The energy to make the interstitial, its binding to other defects, and zero-point motion are left out.", "The supercell has 72 atoms and repeats every 9.3 Å, with the crystal's lattice held. The interstitial is made by adding Li⁺, against a uniform background charge, so no polaron goes with it.", "The potential's own values, the hops' lengths and the size corrections come from structures that the learned potential PET-MAD relaxed and DFT didn't. The potential was trained on r²SCAN, and has no notion of charge.", "Each energy has its own size correction, for the strain between the defect and its periodic copies, which the potential finds in a cell of 288 atoms.", "An element's sites are numbered in the order in which the structure lists them.", "Fixed settings of the search for hops, unless a run says otherwise: BFGS relaxes the defect's forms to 0.015 eV/Å or for 150 steps, whichever comes first. A band starts with 5 to 9 images between its ends, and has springs of 1 eV/Å² and the improved tangent. FIRE moves it to 0.3 eV/Å or for 25 steps, and then, with its top image climbing and looser limits for the others, to 0.04 eV/Å or for 80 steps. A band that passes a resting place is split there. A top image that hasn't settled is then moved on its own, by BFGS. A hop is given up if its ends relax to other places, if over 0.12 eV/Å is left on its top image, or if an atom jumps over 2.2 Å between images. In a larger cell BFGS relaxes each form and saddle to 0.01 eV/Å or for 110 steps, with a saddle kept from moving along its band. Any band still running 120 minutes into the search is stopped, and so is any relaxation at 180 minutes.", "Fixed settings of DFT's correction of a hop: it takes up to 10 quasi-Newton steps, which start from the potential's force constants and move no atom over 0.2 Å. They end once the next is predicted to change the energy by under 0.02 eV, or 0.06 after the last that is allowed, and that change is added. A saddle whose first forces reach 0.15 eV/Å (rms) is also tested by a step off it, if any step is left.", "The remaining notes are on the crystal's structure and ground state.", "The gap in r²SCAN is typically 20 to 30% too narrow, by our tests."], "caution": "Some of these results are doubtful; see the notes after them.", "structure": {"cell": {"a": 3.112, "c": 7.595}, "sites": [["Li", "2a", 0, 0, 0], ["Li", "2c", "1/3", "2/3", 0.25], ["O", "4f", "1/3", "2/3", 0.6494]], "relaxed_in": "r²SCAN", "starting_structure": "a calculated one from the Materials Project"}, "values": {"barrier_eV": 0.42, "path_crosses_the_crystal": "in all three directions", "hops_calculated_in_DFT": [{"between": "form A and form A", "atoms_move_by_Å": [1.95, 1.95, 1.05, 1.05], "saddle_above_the_lowest_form_eV": 0.42}], "energy_above_the_lowest_form_eV": {"form B": 0.0, "form A": 0.07}, "neighbours_of_the_ion_that_moves_farthest": {"at_the_limiting_saddle": "3 O at 1.74 to 1.82 Å and 4 Li at 2.12 to 2.45 Å", "nearest_other_atom_there": "O at 2.66 Å", "nearest_O_there_had_they_not_moved": "1.60 to 1.79 Å"}, "size_correction_in_the_barrier_eV": 0.01, "by_the_learned_potential_alone": {"barrier_eV": 0.36, "energies_along_the_limiting_hop_without_size_correction_eV": [0.0, 0.07, 0.26, 0.38, 0.26, 0.06, 0.0], "limiting_hop_bows_by_Å": 0.2}}, "measured": ["The measured activation energy for migration of its Li atoms is 0.95 eV, an activation energy that may include making the defects, from 423 to 473 K, from the ionic conductivity, on a polycrystal (quoted by Dunst et al., Energy & Environmental Science, 2014).", "An activation energy can include the energy of making or freeing the defect that moves, and is a mean over the paths that are taken."], "ground_state": {"method": "r²SCAN", "program": "dft", "energy_above_hull_meV_per_atom": 0, "magnetic_order": "none"}, "notes_on_the_results": {"notes": ["As the potential relaxes it, without DFT, the interstitial can rest in several forms. Form A is a pair of Li atoms 2.17 Å apart, in place of one on a site of Li2. Form B, which is 0.01 eV higher, is at (0.00, 0.00, 0.25), with 6 O at 1.91 Å and 5 Li at 2.00 to 2.21 Å.", "On the potential's interstitial and saddle, r²SCAN found forces of 0.24 eV/Å (rms). Relaxing them in r²SCAN moved atoms by up to 0.03 Å. That took 1 step for the interstitial and 1 step for the saddle.", "In the supercell the potential has 0.38 eV for the saddle that limits its own easiest path, and on the same structures, with no atom moved, a second potential, PET-OMat, has 0.41 eV.", "The search follows a limited number of forms and hops, and can miss a lower path. Of 10 candidate hops, 9 were followed to a saddle, and 2 of those proved to be several hops in a row."]}, "run_times": {"this_property": ["The learned potential PET-MAD, relaxations and nudged elastic bands for an interstitial's hops (73 atoms, at least 9 paths, minima and saddles relaxed again with 289 atoms): 14 min on 16 vCPUs (AMD EPYC).", "The learned potential PET-MAD, finite-difference Hessian to precondition DFT's steps, 3 runs (73 atoms): 49 to 52 s each on 4 vCPUs (Intel Xeon), summing to 2.5 min.", "r²SCAN single point, 7 runs (73 atoms, 1 k-point, charged cell): 5 to 6 s each on 4 vCPUs (AMD EPYC), summing to 38 s.", "Together these used 4.0 vCPU-hours."]}}